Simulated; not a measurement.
{"formula": "Ag2CoGaF7", "space_group": "Imma", "property": "magnetic ordering temperature, exchange couplings and magnons", "method": {"name": "r²SCAN+U (U = 2.3 eV on Co) fit to collinear orders' energies, with a classical Monte Carlo", "program": "The DFT code and UppASD 6.0.2", "known_error": "On oxides and fluorides with a U it was mostly too low, and came within a quarter of the measured ordering temperature for 7 of 9 in our first test but only 1 of 11 in a second, where it gave 0.1 to 2 times the measured one, and it was far too high for a ferromagnetic iodide."}, "notes": ["The couplings are from the energies of collinear orders, with the relaxed crystal held. 13 runs were made, in cells of up to 44 atoms. The k-meshes have 18 to 45 points.", "The magnons are from linear spin-wave theory without anisotropy.", "The Curie–Weiss temperature is much rougher than an ordering temperature, and can have the wrong sign where couplings compete.", "A coupling's neighbours are the number of such pairs that an atom of its first site has, on average.", "With the same couplings, quantum spins S would have mean-field and Curie–Weiss temperatures (S + 1)/S times as large as these classical ones.", "With a U the couplings and magnons may still be too strong. Classical spins order too low, which can hide that in the temperature.", "The remaining notes are on the crystal's structure and ground state.", "In our tests on five chlorides and bromides, the gap in r²SCAN with a U was up to 1.5 eV too narrow. We have tested no fluoride, whose gap may be several eV too narrow.", "r²SCAN+U can choose the wrong magnetic order, or give one to a crystal that really has none."], "values": {"neel_temperature_K": 14, "mean_field_temperature_K": 42, "curie_weiss_temperature_K": -43, "model_keeps_the_order": true, "magnon_bandwidth_meV": 7.3, "fastest_magnon_speed_km_per_s": 3.9, "slowest_magnon_speed_km_per_s": 1.1, "mean_spins_with_what_they_induce_μB": {"Co": 3.0}, "chief_couplings": [{"pair": "Co–Co", "distance_Å": 3.64, "neighbours": 2, "spins": "opposed", "J_meV": -5.13}, {"pair": "Co–Co", "distance_Å": 6.45, "neighbours": 4, "spins": "opposed", "J_meV": -0.18}, {"pair": "Co–Co", "distance_Å": 7.28, "neighbours": 2, "spins": "parallel", "J_meV": 0.0}, {"pair": "Co–Co", "distance_Å": 7.4, "neighbours": 8, "spins": "parallel", "J_meV": 0.0}]}, "structure": {"cell": {"a": 7.28, "b": 10.348, "c": 7.698}, "sites": [["Ag", "4a", 0, 0, 0], ["Ag", "4c", 0.25, 0.25, 0.25], ["Co", "4d", 0.25, 0.25, 0.75], ["Ga", "4b", 0, 0, 0.5], ["F", "4e", 0, 0.25, 0.8606], ["F", "8h", 0, 0.0897, 0.2826], ["F", "16j", 0.1884, 0.113, 0.5697]], "relaxed_in": "r²SCAN+U (U = 2.3 eV on Co)", "starting_structure": "a calculated one from the Materials Cloud three-dimensional crystals database, as copied in the data set Massive Atomic Diversity"}, "ground_state": {"method": "r²SCAN+U", "program": "dft", "energy_above_hull_meV_per_atom": 8, "magnetic_order": "antiferromagnetic"}, "notes_on_the_results": {"notes": ["They are fitted to E = −Σ J e·e over pairs of unit vectors, so a positive J favours parallel spins. There are 5 couplings, out to 7.4 Å, which take in those of longer bonds. The fit misses the energies by 0.00 meV per spin, where those energies span 11 meV per spin.", "All of one atom's couplings add up to: Co +11.0 meV. In such a sum each counts as positive where it favours this order. In the model, parallel spins lie 11 meV per spin above this order, with the structure held.", "In the model this order is stable against every small turn, so no spiral, canting or other order lies lower."]}, "run_times": {"this_property": ["r²SCAN+U single point, 12 runs (spin-polarised): from 21 s (22 atoms, 45 k-points) to 70 s (44 atoms, 24 k-points) on 16 vCPUs (AMD EPYC), summing to 10 min.", "r²SCAN+U single point (22 atoms, 45 k-points, spin-polarised): 54 s on 4 vCPUs (AMD EPYC).", "UppASD, classical Heisenberg Monte Carlo temperature scan with the model's ground state and spin waves (2 spins and 16 couplings per cell, supercells of some thousands of spins): 19 s on 16 vCPUs (AMD EPYC).", "Together these used 2.8 vCPU-hours."]}}